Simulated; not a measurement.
{"formula": "RhPd6Ag", "space_group": "P4/mmm", "property": "plasma frequency and Fermi velocity", "method": {"name": "r²SCAN", "program": "The DFT code and BoltzTraP2 26.3.1", "known_error": "In our tests on 28 metals, its plasma frequencies missed the measured ones by 13% in the median and were mostly too high, most of all in the magnets Fe and FeSn, at 1.7 and 2.6 times the measured."}, "notes": ["BoltzTraP2 interpolated the bands from 1085 irreducible k-points. The sums over the Fermi surface are at 300 K, without spin–orbit coupling. The plasma frequency is Drude's, unscreened. All electrons are taken to have one mean free path λ, which isn't calculated. Correlations that make electrons heavier are left out.", "These are the figures of the magnetic order that is given, and can change much with that order.", "The remaining notes are on the crystal's structure and ground state.", "r²SCAN can give a metal moments that are too large, or that the real one lacks, and can choose the wrong order."], "caution": "The crystal's structure or ground state is in some doubt; see the notes after the results.", "values": {"plasma_frequency_eV": 4.9, "rms_fermi_velocity_1e5_m_per_s": 3.87, "resistivity_times_mean_free_path_1e-16_ohm_m2": 10.3, "lowest_plasma_frequency_eV": 4.26, "highest_plasma_frequency_eV": 5.2, "resistivity_times_mean_free_path_along_best_axis_1e-16_ohm_m2": 9.03, "resistivity_times_mean_free_path_along_worst_axis_1e-16_ohm_m2": 14.1, "spin_polarisation_of_current_percent": 15}, "structure": {"cell": {"a": 3.926, "c": 7.85}, "sites": [["Rh", "1a", 0, 0, 0], ["Pd", "1c", 0.5, 0.5, 0], ["Pd", "1d", 0.5, 0.5, 0.5], ["Pd", "4i", 0, 0.5, 0.2434], ["Ag", "1b", 0, 0, 0.5]], "relaxed_in": "r²SCAN", "starting_structure": "a calculated one from the Alexandria database"}, "ground_state": {"method": "r²SCAN", "program": "dft", "energy_above_hull_meV_per_atom": 38, "magnetic_order": "ferromagnetic"}, "notes_on_the_results": {"notes": ["The plasma frequency is 5.20 eV in the ab plane and 4.26 along c, with a root mean square of 4.90.", "The resistivity times λ is 9.03 × 10⁻¹⁶ Ω m² in the ab plane and 14.1 along c, with a harmonic mean of 10.3.", "The mean plasma frequency is 3.73 eV for the majority spin and 3.19 eV for the minority spin, which add in squares. In these sums the two spins have 0.12 and 0.81 states per eV and atom, with root-mean-square velocities of 8.27 and 2.69 × 10⁵ m/s. With one relaxation time, the current's spin polarisation is 15%, in favour of the majority spin.", "The remaining notes are on the crystal's structure and ground state.", "The ground state leaves out spin–orbit coupling, which is strong on Rh, and can change or remove the moments, and with them the order and any gap."]}, "run_times": {"this_property": ["r²SCAN single point with band energies, 9 runs (8 atoms, 784 k-points, spin-polarised): from 13 s (bands at 72 k-points) to 27 s (bands at 320 k-points) on 16 vCPUs (AMD EPYC), summing to 2.9 min.", "BoltzTraP2, band interpolation and Boltzmann transport, 4 runs (8 atoms, 21 bands): from 23 s (72 irreducible k-points) to 43 s (168 irreducible k-points) on 4 vCPUs (AMD EPYC), summing to 2.3 min.", "Together these used 56 vCPU-minutes."]}}